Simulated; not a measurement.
{"property": "core-level binding energies and their shifts (XPS)", "surface": "bare Cu(100)", "species": "SiHCl3 (trichlorosilane), after a reaction on the surface. It is split into Cl2HSi (bonded to the surface's Cu) and Cl (bonded to the surface's Cu). Within the adsorbate 1 Si–Cl bond opened.", "structure_from": "r²SCAN+rVV10 in our DFT code relaxed it, after a search with a learned potential. That search was for the whole adsorbate and met this product on the way, so other products may lie lower, and the barrier to it wasn't calculated. In that functional it lies at -1.82 eV from the clean slab and the free adsorbate.", "series": ["Core levels of the products of the adsorption of the chlorosilanes on bare Cu(100), changing the number of Cl"], "slab": "The slab was cut from the bulk crystal, with 4 atomic layers. The lowest 2 are held at the bulk's places. Here its cell has 64 Cu, Si, H and 3 Cl in all, on 1.01 nm², which makes 0.99 of the added species per nm².", "definition": "A binding energy is the energy that takes one electron out of that atom's core shell, with the other electrons relaxed and the nuclei held, as in the main line of an X-ray photoelectron spectrum (XPS). It counts from the Fermi level. For a shift from a gas, the clean face's work function is added. A shift is this line less the other, so that a positive one is a higher binding energy. Its initial-state part is the change in the depth of the shell's Kohn–Sham level without a hole, and its final-state part is the rest, which is negative where the hole is better screened. Satellites, multiplets and vibrations are left out.", "method": "Plane-wave PAW DFT in VASP 6.6.1, in r²SCAN, RPBE and PBEsol, all on that one structure, with a cutoff of 450 eV, real-space projectors, Gaussian smearing of 0.15 eV, a shifted 4×4 mesh, and the Coulomb kernel cut off across the vacuum. The PAW files are Cu, Si_GW, H and Cl_GW. Each energy is the difference of two self-consistent total energies, with and without the hole (ΔSCF). The hole is spherical and has no spin, and the rest of the core is frozen. The runs have no spin. The electron goes to the Fermi level. Our own classical correction, for a charge and its mirror image with the calculated dipole, takes out the repulsion of the hole's periodic images. Charges are Bader's, from critic2, and count the hole's own. They're only a rough guide to a shift, since a hole makes its atom's basin swell, and the border between two atoms of one element moves easily. So a species' gain of Bader electrons overstates what the hole draws from the slab, most of all where its atom is bonded to the surface. A bond here is a distance within about 0.4 Å of the sum of two covalent radii. For H that is 0.3 Å, so a line's fragment may be named without an H that bridges to the surface.", "scale": "The calculation gives only differences, so each functional is made to match one measured line of each element, which no shift depends on: Si 2p3/2 at 107.1 eV in SiH4 gas (our estimate from the 107.3 eV that Ozaki et al., 2016 give for Si 2p, which we take for the doublet's centre); Cl 2p3/2 at 207.39 eV in HCl gas (as given by Beach, 1985); Cu 2p3/2 at 932.7 eV from the Fermi level in copper (as given by the X-Ray Data Booklet).", "known_errors": "Our lab check was on faces of metals, clean and with atoms or small molecules. r²SCAN missed 19 measured shifts of the substrate's own top atoms by 0.07 eV on average, or 20% of their mean size (RPBE by 0.06 eV and PBEsol by 0.06 eV), and by 0.1 at most, and had the right sign in 15 of the 15 of 0.2 eV or more. It missed 34 binding energies by 0.20 eV on average, or 0.05% (RPBE by 0.26 eV and PBEsol by 0.27 eV), and by 0.7 at most. In a change of those from one species or surface to another it missed by 0.29 eV, or 23% of the changes' mean size. That met our own marks. It had no case like this one, with such a species on this sort of substrate, so these values' errors may be larger. On the molecules by which we chose the PAW files, r²SCAN's shifts differed on average from those of all-electron PySCF, whose whole core relaxes, by 0.18 eV for Si (7%; 6 molecules; 0.11 eV in the final-state part alone), 0.09 eV for Cl (3%; 7 molecules; 0.03 eV in the final-state part alone) and 0.09 eV for Cu (16%; 3 molecules; 0.10 eV in the final-state part alone). In tests on Al, Cu or Ru, a line moved by 0.02 eV on average and 0.07 at most with the holes twice as far apart, at the same coverage (6 holes, in PBEsol); by 0.01 eV on average and 0.02 at most with a finer k-mesh (6 holes, in PBEsol); by 0.04 eV on average and 0.14 at most with a cutoff of 600 eV and exact projectors (6 holes, in r²SCAN). At the top of a tall species the holes' distance moved one by 0.11 eV. No thicker slab of a metal was tested. No shift of a surface species from a free molecule was checked against measurements, and such a one also has the error of the face's vacuum level. The lines are for this coverage, and include the field of the species in the other cells. In three PBEsol tests outside metals, a quarter of the coverage moved a line by 0.14 to 0.37 eV, or 14 to 27% of the species' change to the vacuum level. A line also depends on its structure: bonds 0.02 Å shorter moved one molecule's Hf 4f by 0.22 eV.", "substrate": {"about": "Its own lines are of a hole in a supercell of 64 atoms of the bulk crystal, at the slab's calculated lattice. The scales' crystals have lattices of their own, so even a pure metal's line can differ a little from the one that sets its scale.", "binding_energy_eV": {"Cu 2p3/2": {"r²SCAN": 932.8, "RPBE": 932.81, "PBEsol": 932.81}}, "clean_face's_work_function_eV": {"r²SCAN": 4.59, "RPBE": 4.37, "PBEsol": 4.68}, "work_function_with_the_species_in_r²SCAN_eV": 4.92}, "lines": [{"line": "Si 2p3/2", "atom": "Si1", "which_is": "Si in Cl2HSi, bonded to H and 2 Cl, and to 4 Cu of the surface", "atoms_like_it_with_itself": 1, "bond_lengths_ang": {"H": [1.6], "Cl": [2.07, 2.17], "surface Cu": [2.38, 2.39, 2.45, 2.68]}, "height_over_the_clean_face's_outermost_heavy_atom_ang": 1.8, "binding_energy_eV": {"r²SCAN": 101.01, "RPBE": 100.97, "PBEsol": 101.0}, "shifts": [{"from": "free SiHCl3's Si bonded to H and 3 Cl", "eV": {"r²SCAN": -3.95, "RPBE": -3.97, "PBEsol": -3.7}, "initial-state_part_in_r²SCAN_eV": -0.68, "final-state_part_in_r²SCAN_eV": -3.27}], "in_r²SCAN": {"bader_charge_without_and_with_the_hole_e": [1.75, 0.92], "species'_gain_of_bader_electrons_with_the_hole": 1.05, "correction_for_the_hole's_images_already_included_eV": 0.0}}, {"line": "Cl 2p3/2", "atom": "Cl2", "which_is": "Cl, bonded to 4 Cu of the surface", "atoms_like_it_with_itself": 1, "bond_lengths_ang": {"surface Cu": [2.4, 2.42, 2.49, 2.52]}, "height_over_the_clean_face's_outermost_heavy_atom_ang": 1.7, "binding_energy_eV": {"r²SCAN": 198.62, "RPBE": 198.67, "PBEsol": 198.69}, "shifts": [{"from": "free SiHCl3's Cl bonded to Si", "eV": {"r²SCAN": -3.39, "RPBE": -3.47, "PBEsol": -3.22}, "initial-state_part_in_r²SCAN_eV": 0.01, "final-state_part_in_r²SCAN_eV": -3.4}], "in_r²SCAN": {"bader_charge_without_and_with_the_hole_e": [-0.56, -0.05], "species'_gain_of_bader_electrons_with_the_hole": 0.55, "correction_for_the_hole's_images_already_included_eV": -0.01}}, {"line": "Cl 2p3/2", "atom": "Cl3", "which_is": "Cl in Cl2HSi, bonded to Si, and to Cu of the surface", "atoms_like_it_with_itself": 1, "bond_lengths_ang": {"Si": [2.17], "surface Cu": [2.49]}, "height_over_the_clean_face's_outermost_heavy_atom_ang": 2.5, "binding_energy_eV": {"r²SCAN": 198.97, "RPBE": 198.97, "PBEsol": 198.95}, "shifts": [{"from": "free SiHCl3's Cl bonded to Si", "eV": {"r²SCAN": -3.04, "RPBE": -3.17, "PBEsol": -2.96}, "initial-state_part_in_r²SCAN_eV": -0.03, "final-state_part_in_r²SCAN_eV": -3.01}], "in_r²SCAN": {"bader_charge_without_and_with_the_hole_e": [-0.7, -0.08], "species'_gain_of_bader_electrons_with_the_hole": 0.62, "correction_for_the_hole's_images_already_included_eV": -0.03}}, {"line": "Cl 2p3/2", "atom": "Cl4", "which_is": "Cl in Cl2HSi, bonded to Si", "atoms_like_it_with_itself": 1, "bond_lengths_ang": {"Si": [2.07]}, "height_over_the_clean_face's_outermost_heavy_atom_ang": 3.4, "binding_energy_eV": {"r²SCAN": 199.02, "RPBE": 199.02, "PBEsol": 198.98}, "shifts": [{"from": "free SiHCl3's Cl bonded to Si", "eV": {"r²SCAN": -2.99, "RPBE": -3.11, "PBEsol": -2.93}, "initial-state_part_in_r²SCAN_eV": -0.47, "final-state_part_in_r²SCAN_eV": -2.52}], "in_r²SCAN": {"bader_charge_without_and_with_the_hole_e": [-0.73, -0.06], "species'_gain_of_bader_electrons_with_the_hole": 0.66, "correction_for_the_hole's_images_already_included_eV": -0.08}}, {"line": "Cu 2p3/2", "atom": "Cu5", "which_is": "surface Cu bonded to 8 Cu, and to Cl and Si of the species", "atoms_like_it_with_itself": 2, "bond_lengths_ang": {"Cu": "2.48 to 2.65", "species Cl": [2.49], "species Si": [2.68]}, "height_over_the_clean_face's_outermost_heavy_atom_ang": 0.1, "binding_energy_eV": {"r²SCAN": 932.66, "RPBE": 932.65, "PBEsol": 932.65}, "shifts": [{"from": "the substrate's own line", "eV": {"r²SCAN": -0.15, "RPBE": -0.16, "PBEsol": -0.16}, "initial-state_part_in_r²SCAN_eV": -0.38, "final-state_part_in_r²SCAN_eV": 0.23}], "in_r²SCAN": {"bader_charge_without_and_with_the_hole_e": [0.11, 0.6], "range_of_the_like_atoms'_initial-state_shifts_from_this_one_eV": [0.0, 0.28], "correction_for_the_hole's_images_already_included_eV": 0.0}}, {"line": "Cu 2p3/2", "atom": "Cu6", "which_is": "surface Cu bonded to H and 8 Cu, and to Si of the species", "atoms_like_it_with_itself": 1, "bond_lengths_ang": {"H": [1.67], "Cu": "2.49 to 2.65", "species Si": [2.39]}, "height_over_the_clean_face's_outermost_heavy_atom_ang": 0.1, "binding_energy_eV": {"r²SCAN": 933.05, "RPBE": 933.05, "PBEsol": 933.06}, "shifts": [{"from": "the substrate's own line", "eV": {"r²SCAN": 0.24, "RPBE": 0.23, "PBEsol": 0.24}, "initial-state_part_in_r²SCAN_eV": 0.18, "final-state_part_in_r²SCAN_eV": 0.06}], "in_r²SCAN": {"bader_charge_without_and_with_the_hole_e": [0.06, 0.55], "correction_for_the_hole's_images_already_included_eV": 0.0}}, {"line": "Cu 2p3/2", "atom": "Cu7", "which_is": "surface Cu bonded to 8 Cu, and to Cl of the species", "atoms_like_it_with_itself": 3, "bond_lengths_ang": {"Cu": "2.48 to 2.64", "species Cl": [2.42]}, "height_over_the_clean_face's_outermost_heavy_atom_ang": 0.1, "binding_energy_eV": {"r²SCAN": 932.5, "RPBE": 932.49, "PBEsol": 932.49}, "shifts": [{"from": "the substrate's own line", "eV": {"r²SCAN": -0.31, "RPBE": -0.32, "PBEsol": -0.32}, "initial-state_part_in_r²SCAN_eV": -0.59, "final-state_part_in_r²SCAN_eV": 0.28}], "in_r²SCAN": {"bader_charge_without_and_with_the_hole_e": [0.14, 0.61], "correction_for_the_hole's_images_already_included_eV": 0.0}}, {"line": "Cu 2p3/2", "atom": "Cu8", "which_is": "surface Cu bonded to 8 Cu, and to Si of the species", "atoms_like_it_with_itself": 1, "bond_lengths_ang": {"Cu": "2.43 to 2.59", "species Si": [2.38]}, "height_over_the_clean_face's_outermost_heavy_atom_ang": 0.0, "binding_energy_eV": {"r²SCAN": 932.89, "RPBE": 932.89, "PBEsol": 932.89}, "shifts": [{"from": "the substrate's own line", "eV": {"r²SCAN": 0.09, "RPBE": 0.08, "PBEsol": 0.08}, "initial-state_part_in_r²SCAN_eV": -0.01, "final-state_part_in_r²SCAN_eV": 0.1}], "in_r²SCAN": {"bader_charge_without_and_with_the_hole_e": [-0.04, 0.45], "correction_for_the_hole's_images_already_included_eV": 0.0}}], "agreement_of_the_functionals": {"shifts_whose_sign_they_agree_on": 7, "shifts_whose_sign_they_disagree_on": 0, "other_shifts_within_0.1_eV_of_zero_in_one_or_more": 1, "their_mean_span": "0.12 eV, or 7% of the shifts' mean size"}, "clean_face's_top_atoms'_binding_energies_in_r²SCAN_eV": ["Cu bonded to 8 Cu, 0.0 Å deep: 932.43", "Cu bonded to 12 Cu, 1.7 Å deep: 932.76"], "structure": {"about": "In Å, with z along the outward normal. The atoms with lines are numbered, and the rest of the species and the slab's nearest atoms follow.", "cell_ang": [[10.07, 0.0, 0.0], [0.0, 10.07, 0.0], [0.0, 0.0, 19.0]], "atoms": ["Si1 0.00 0.00 0.00", "Cl2 -2.49 2.85 -0.06", "Cl3 1.09 1.70 0.78", "Cl4 -1.00 -0.70 1.67", "Cu5 1.37 1.57 -1.69", "Cu6 1.35 -1.08 -1.65", "Cu7 -1.17 4.04 -1.70", "Cu8 -1.24 -1.03 -1.76", "H 1.28 -0.96 0.02", "Cu -3.76 4.07 -1.69", "Cu -1.18 1.40 -1.64", "Cu -2.45 -2.27 -3.51", "Cu 0.04 5.26 -3.49", "Cu 2.57 2.76 -3.50", "Cu 2.57 -2.26 -3.47", "Cu -3.73 -1.02 -1.78", "Cu -3.73 1.47 -1.71", "Cu -1.19 -3.52 -1.79", "Cu 1.34 4.06 -1.78", "Cu 1.31 -3.56 -1.76", "Cu 3.86 1.51 -1.78", "Cu -2.46 0.26 -3.51", "Cu 0.07 -2.26 -3.50", "Cu 0.04 2.75 -3.47", "Cu 3.86 -1.01 -1.76", "Cu -2.46 5.26 -3.49", "Cu 0.08 0.26 -3.47", "Cu 2.56 0.24 -3.47", "Cu -2.44 2.75 -3.49", "Cu 3.82 4.02 -1.78", "Cu -3.72 -3.50 -1.77", "Cu 3.84 -3.53 -1.76", "Cu -1.20 -1.02 -5.29"]}, "run_times": ["the ground state of a slab in VASP, in PBEsol and then RPBE and then r²SCAN (69 atoms): 1,641 s on 16 vCPUs (Intel Xeon).", "a core hole of a slab in VASP, in PBEsol and then RPBE and then r²SCAN, 8 runs (69 atoms): 1,478 to 2,103 s each on 16 vCPUs (AMD EPYC, Intel Xeon)."]}